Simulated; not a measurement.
{"reaction": "SbH2(iPr) → SbH + C3H8", "what": "Reductive elimination of H–iPr from dihydrido(isopropyl)antimony, in the gas", "ligands": {"iPr": "isopropyl"}, "about": "Each species is calculated as one uncharged molecule in vacuum, in its lowest form found, whatever its form in a real solid, liquid or vapour. Molecules are chosen to fill series, and some have never been made.", "series": ["Reductive elimination of H–iPr from MH2(iPr), in the gas", "Reductive elimination of H–X from SbH2X, in the gas"], "method": {"program": "The DFT code, in Gaussian basis sets, with all electrons and scalar relativity (X2C).", "structures": "Shapes, conformers and spins were searched with the learned potential OrbMol-v2. The lowest few of each spin were then relaxed in PBE0-D3(BJ), which also gave the harmonic vibrations. That used x2c-TZVPPall on C and H, and the energies' basis on other atoms.", "energies": "Single points on those structures, each with a search for lower electronic states, in x2c-TZVPPall (quadruple zeta from K on) with added diffuse functions, and with no counterpoise correction. Open shells are unrestricted, and so is a singlet where that lowers it. Each species has the spin that is lowest in ωB97M-V, which is the main method. ωB97M(2) is a double hybrid.", "CCSD(T)": "On restricted Hartree–Fock orbitals, in x2c-TZVPPall, plus MP2's change on going to x2c-QZVPPall with added diffuse functions. Hf to Hg instead have cc-pwCVTZ-PP and cc-pwCVQZ-PP, with core potentials. The valence is correlated, with any shells just under it, and the rest is frozen. It isn't extrapolated to a complete basis.", "thermal_terms": "An ideal gas at 1 bar, of rigid rotors with PBE0-D3(BJ)'s unscaled harmonic vibrations. The entropy of modes under about 100 cm⁻¹ is damped by Grimme's formula. Only one conformer counts, so entropies and free energies of floppy molecules are rough. All the methods share these terms, and the spin–orbit shift.", "charges_and_bond_orders": "Intrinsic charges and spin populations come from the DFT code's own form of intrinsic atomic orbitals, and bond orders are Wiberg–Mayer indices in similar orbitals.", "spin_orbit_coupling": "Its shift is that of self-consistent two-component PBE0, in a triple-zeta basis with spin–orbit core potentials on heavy atoms. A light degenerate radical has its first-order lowering instead, and a free F, Cl or Br atom has its hydride's shift plus that lowering (an atom's from the DFT code's built-in PBE atom)."}, "check_against_measurements": "This reaction counts as unchecked, as the check had too few cases like it. On 16 measured enthalpies of reductive elimination (of H2, CH4, SiH4 or a halogen, mostly from groups 13 and 14), ωB97M-V is off by a mean of 11 kJ/mol (3.7%), and passes the marks that were set beforehand.", "check_of_the_search": "Of 139 random reactions that were searched again, with 2.5 times the effort and other random starts, 0 of 263 species and 2 of 32 saddles came out over 4 kJ/mol lower. The largest fall in a barrier was 41 kJ/mol (13%). The reaction enthalpies moved by a mean of 0.1 kJ/mol (0.04%). That leaves out 1 whose repeat hadn't ended.", "products_less_reactants": {"enthalpy_at_298_K_kJ_per_mol": {"ωB97M-V": 61.3, "PBE0-D3(BJ)": 66.0, "r²SCAN-D4": 59.5, "ωB97M(2)": 67.3, "CCSD(T)": 63.3}, "agreement": "The 5 values agree on its sign. They span 8 kJ/mol, or 13% of ωB97M-V's.", "its_parts_kJ_per_mol": {"ωB97M-V electronic energy": 58.9, "spin–orbit shift": -4.1, "PBE0-D3(BJ) zero-point energy": 2.8, "heating to 298 K": 3.7}, "PBE0-D3(BJ)_entropy_at_298_K_J_per_mol_K": 131, "ωB97M-V_Gibbs_energy_at_1_bar_kJ_per_mol": {"298 K": 22, "500 K": -4, "700 K": -30}, "D3(BJ)_dispersion's_part_of_PBE0's_value_kJ_per_mol": 11.7}, "barrier": {"path": "One step, in the reactant's spin, in which a hydrogen moves from the centre to the ligand, which leaves. No other mechanism was searched, and one may be faster. No saddle in the product's spin was searched, nor the crossing to it, so the real rate may be higher or lower by powers of ten.", "search": "It's the lowest found in 16 tries with the learned potential OrbMol-v2, refined in PBE0-D3(BJ). Only the potential's own saddle, which lies close by, was followed downhill to both sides.", "check_against_measurements": "This reaction counts as unchecked, as the check had too few cases like it. A check on 9 measured activation energies (of β-hydride elimination from alkyls of B, Al and Ga, and of the decay of SiH4, Si2H6 and GeH4) missed its marks, as only 5 gave a saddle in PBE0. With ωB97M-V added for such saddles, 9 of the same cases give one, and ωB97M-V is off by a mean of 10 kJ/mol (6.3%), and most on Si2H6, whose saddle lies under its products. Its changes between like molecules are 83% off, and too few are clear for a verdict.", "notes": ["The saddle is a singlet, and leads to products of that spin or to their complex. Reaching the triplet product needs a change of spin, and a saddle in that spin may lie lower."], "from_the_separate_reactants_to_the_saddle_without_tunnelling": {"enthalpy_at_298_K_kJ_per_mol": {"ωB97M-V": 174.7, "PBE0-D3(BJ)": 166.8, "r²SCAN-D4": 162.4, "ωB97M(2)": 173.6, "CCSD(T)": 170.7}, "agreement": "The 5 values agree on its sign. They span 12 kJ/mol, or 7% of ωB97M-V's.", "its_parts_kJ_per_mol": {"ωB97M-V electronic energy": 180.0, "spin–orbit shift": -1.3, "PBE0-D3(BJ) zero-point energy": -4.1, "heating to 298 K": 0.1}, "PBE0-D3(BJ)_entropy_at_298_K_J_per_mol_K": 3, "ωB97M-V_Gibbs_energy_at_1_bar_kJ_per_mol": {"298 K": 174, "500 K": 174, "700 K": 174}, "D3(BJ)_dispersion's_part_of_PBE0's_value_kJ_per_mol": 0.6}, "saddle_in_PBE0-D3(BJ)": {"imaginary_wavenumber_cm⁻¹": 1134, "breaking": [{"bond": "Sb–H", "length_Å": 1.745, "order": 0.66}, {"bond": "Sb–C", "length_Å": 2.511, "order": 0.65}], "forming": [{"bond": "C–H", "length_Å": 1.484, "order": 0.32}], "moving_hydrogen's_intrinsic_charge_e": 0.07, "centre's_intrinsic_charge_e": 0.01, "atoms_Å": "Sb 0.000 0.000 0.000; H -0.979 1.340 -0.424; H -0.282 -0.613 -1.609; C -1.997 -0.903 -2.766; C -1.522 -1.406 -1.419; C -0.970 -2.808 -1.424; H -2.328 0.133 -2.710; H -2.842 -1.515 -3.100; H -1.212 -0.970 -3.524; H -2.304 -1.280 -0.678; H -0.745 -3.160 -0.417; H -1.703 -3.491 -1.867; H -0.057 -2.877 -2.020"}}, "rates": {"method": "Transition-state theory for this one path, with no tunnelling or recrossing. It's capped where the step or its reverse would outrun the collisions of hard spheres 5 Å across. No saddle in the product's spin was searched, nor the crossing to it, so the real rate may be higher or lower by powers of ten. It's the forward rate alone, in the high-pressure limit, so a small molecule at a reactor's pressure can be far slower, and a surface far faster. The rates aren't checked against measurements, and an error of 10 kJ/mol changes one 8-fold at 300 °C. The methods share their entropies, whose error can be tenfold too, and isn't in the spread.", "200 °C": {"log10_of_the_rate_per_s": {"ωB97M-V": -6.2, "PBE0-D3(BJ)": -5.3, "r²SCAN-D4": -4.8, "ωB97M(2)": -6.1, "CCSD(T)": -5.7}, "spread_across_methods_in_powers_of_ten": 1.4, "in_ωB97M-V": {"set_by": "the saddle", "ΔH_kJ_per_mol": 174, "log10_of_the_prefactor_of_exp(−ΔH/RT)_per_s": 13.0}}, "300 °C": {"log10_of_the_rate_per_s": {"ωB97M-V": -2.8, "PBE0-D3(BJ)": -2.0, "r²SCAN-D4": -1.6, "ωB97M(2)": -2.7, "CCSD(T)": -2.4}, "spread_across_methods_in_powers_of_ten": 1.1, "in_ωB97M-V": {"set_by": "the saddle", "ΔH_kJ_per_mol": 173, "log10_of_the_prefactor_of_exp(−ΔH/RT)_per_s": 13.1}}, "400 °C": {"log10_of_the_rate_per_s": {"ωB97M-V": -0.3, "PBE0-D3(BJ)": 0.3, "r²SCAN-D4": 0.6, "ωB97M(2)": -0.3, "CCSD(T)": 0.0}, "spread_across_methods_in_powers_of_ten": 1.0, "in_ωB97M-V": {"set_by": "the saddle", "ΔH_kJ_per_mol": 173, "log10_of_the_prefactor_of_exp(−ΔH/RT)_per_s": 13.1}}}, "species": [{"species": "SbH2(iPr)", "name": "dihydrido(isopropyl)antimony", "formula": "C3H9Sb", "spin": "singlet", "starts_relaxed": {"by the learned potential": 24, "by DFT, until clearly higher": 2}, "in_PBE0-D3(BJ)": {"bonds_to_the_centre": [{"ligand": "H", "count": 2, "distances_Å": {"Sb–H": 1.713}, "bond_order": 0.97, "relaxed_force_constant_N_per_m": 222, "ligand's_intrinsic_charge_e": -0.11}, {"ligand": "iPr", "count": 1, "distances_Å": {"Sb–C": 2.183}, "bond_order": 0.93, "relaxed_force_constant_N_per_m": 184, "ligand's_intrinsic_charge_e": -0.17}], "angles_degrees": {"C–Sb–H": [93, 94], "H–Sb–H": [91]}, "centre's_charge_e": {"intrinsic": 0.38, "Bader": 0.96}, "dipole_moment_D": 1.03, "highest_filled_level_eV": -6.79, "orbital_gap_eV": 6.31, "zero_point_energy_kJ_per_mol": 280.3, "entropy_at_298_K_J_per_mol_K": 349, "strongest_harmonic_infrared_bands_[cm⁻¹,km/mol]": [[613, 30], [826, 31], [1945, 329], [3024, 88], [3094, 47]], "atoms_Å": "Sb 0.000 0.000 0.000; H 1.335 -0.046 -1.073; H 0.791 -1.053 1.094; C -1.637 -1.052 -2.337; C -1.049 -1.602 -1.048; C -0.176 -2.818 -1.294; H -2.293 -0.197 -2.163; H -2.224 -1.821 -2.850; H -0.849 -0.734 -3.025; H -1.863 -1.870 -0.368; H 0.219 -3.235 -0.367; H -0.747 -3.604 -1.801; H 0.675 -2.567 -1.933"}}, {"species": "SbH", "name": "antimony monohydride", "formula": "HSb", "spin": "triplet", "⟨S²⟩_in_ωB97M-V": 2.005, "spins_tried": ["singlet", "triplet"], "starts_relaxed": {"by the learned potential": 18, "by DFT, until clearly higher": 2}, "in_PBE0-D3(BJ)": {"bonds_to_the_centre": [{"ligand": "H", "count": 1, "distances_Å": {"Sb–H": 1.716}, "bond_order": 0.99, "relaxed_force_constant_N_per_m": 221, "ligand's_intrinsic_charge_e": -0.08}], "centre's_charge_e": {"intrinsic": 0.08, "Bader": 0.33}, "centre's_intrinsic_spin_population": 2.05, "dipole_moment_D": 0.19, "highest_filled_level_eV": -6.46, "orbital_gap_eV": 3.59, "zero_point_energy_kJ_per_mol": 11.6, "entropy_at_298_K_J_per_mol_K": 212, "strongest_harmonic_infrared_bands_[cm⁻¹,km/mol]": [[1936, 176]], "atoms_Å": "Sb 0.000 0.000 0.000; H -1.532 -0.690 0.351"}}, {"species": "C3H8", "name": "propane", "formula": "C3H8", "smiles": "CCC", "spin": "singlet"}], "run_times": ["search over shapes, conformers and spins, with the learned potential OrbMol-v2, 3 runs (2 to 13 atoms): 10 to 57 s each on 4 vCPUs (AMD EPYC).", "PBE0-D3(BJ) relaxations and vibrations, in the DFT code, 3 runs (2 to 13 atoms): 12 to 127 s each on 4 vCPUs (AMD EPYC).", "single points in four functionals, with PBE0's charges and bond orders, in the DFT code, 4 runs (2 to 13 atoms): 19 to 179 s each on 4 vCPUs (AMD EPYC).", "PBE0 single points without and with spin–orbit coupling, in the DFT code, 4 runs (2 to 13 atoms): 6 to 15 s each on 4 vCPUs (AMD EPYC).", "CCSD(T) in a triple-zeta basis, and MP2 in a quadruple-zeta one, in the DFT code, 2 runs (13 atoms): 40 to 48 s each on 16 vCPUs (AMD EPYC).", "CCSD(T) in a triple-zeta basis, and MP2 in a quadruple-zeta one, in the DFT code (2 atoms): 8 s on 4 vCPUs (AMD EPYC).", "CCSD(T) in a triple-zeta basis, and MP2 in a quadruple-zeta one, in the DFT code (11 atoms): 12 s on 8 vCPUs (AMD EPYC).", "search for the saddle point, with the learned potential OrbMol-v2 (13 atoms): 151 s on 4 vCPUs (AMD EPYC).", "PBE0-D3(BJ) saddle search and vibrations, in the DFT code (13 atoms): 142 s on 4 vCPUs (AMD EPYC)."]}